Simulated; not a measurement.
{"reaction": "La(OtBu)3 + H2O → La(OH)(OtBu)2 + tBuOH", "what": "Exchange of OtBu in tris(tert-butoxo)lanthanum with H2O, in the gas", "ligands": {"OtBu": "tert-butoxo", "OH": "hydroxo"}, "about": "Each species is calculated as one uncharged molecule in vacuum, in its lowest form found, whatever its form in a real solid, liquid or vapour. Molecules are chosen to fill series, and some have never been made.", "series": ["Exchange of OtBu in M(OtBu)3 with H2O, in the gas", "Exchange of X in LaX3 with H2O, in the gas"], "method": {"program": "The DFT code, in Gaussian basis sets, with all electrons and scalar relativity (X2C).", "structures": "Shapes, conformers and spins were searched with the learned potential OrbMol-v2. The lowest few of each spin were then relaxed in PBE0-D3(BJ), which also gave the harmonic vibrations. That used x2c-TZVPPall on C and H, and the energies' basis on other atoms.", "energies": "Single points on those structures, each with a search for lower electronic states, in x2c-TZVPPall (quadruple zeta from K on) with added diffuse functions, and with no counterpoise correction. Open shells are unrestricted, and so is a singlet where that lowers it. Each species has the spin that is lowest in ωB97M-V, which is the main method. ωB97M(2) is a double hybrid.", "CCSD(T)": "On restricted Hartree–Fock orbitals, in x2c-TZVPPall, plus MP2's change on going to x2c-QZVPPall with added diffuse functions. Hf to Hg instead have cc-pwCVTZ-PP and cc-pwCVQZ-PP, with core potentials. The valence is correlated, with any shells just under it, and the rest is frozen. It isn't extrapolated to a complete basis.", "thermal_terms": "An ideal gas at 1 bar, of rigid rotors with PBE0-D3(BJ)'s unscaled harmonic vibrations. The entropy of modes under about 100 cm⁻¹ is damped by Grimme's formula. Only one conformer counts, so entropies and free energies of floppy molecules are rough. All the methods share these terms, and the spin–orbit shift.", "charges_and_bond_orders": "Intrinsic charges and spin populations come from the DFT code's own form of intrinsic atomic orbitals, and bond orders are Wiberg–Mayer indices in similar orbitals.", "spin_orbit_coupling": "Its shift is that of self-consistent two-component PBE0, in a triple-zeta basis with spin–orbit core potentials on heavy atoms. A light degenerate radical has its first-order lowering instead, and a free F, Cl or Br atom has its hydride's shift plus that lowering (an atom's from the DFT code's built-in PBE atom)."}, "check_against_measurements": "This reaction counts as unchecked, as the check had too few cases like it. On 30 measured exchange enthalpies (nearly all the mean, per ligand, of replacing all of a centre's halides, methyls or hydrides with HF or water), ωB97M-V is off by a mean of 5 kJ/mol (11%), and passes the marks that were set beforehand.", "check_of_the_search": "Of 139 random reactions that were searched again, with 2.5 times the effort and other random starts, 0 of 263 species and 2 of 32 saddles came out over 4 kJ/mol lower. The largest fall in a barrier was 41 kJ/mol (13%). The reaction enthalpies moved by a mean of 0.1 kJ/mol (0.04%). That leaves out 1 whose repeat hadn't ended.", "products_less_reactants": {"enthalpy_at_298_K_kJ_per_mol": {"ωB97M-V": 7.9, "PBE0-D3(BJ)": 12.1, "r²SCAN-D4": 10.3, "ωB97M(2)": 11.2, "CCSD(T)": 14.0}, "agreement": "The 5 values agree on its sign. They span 6 kJ/mol, or 76% of ωB97M-V's.", "its_parts_kJ_per_mol": {"ωB97M-V electronic energy": 8.0, "spin–orbit shift": 0.1, "PBE0-D3(BJ) zero-point energy": 3.8, "heating to 298 K": -3.9}, "PBE0-D3(BJ)_entropy_at_298_K_J_per_mol_K": 43, "ωB97M-V_Gibbs_energy_at_1_bar_kJ_per_mol": {"298 K": -5, "500 K": -16, "700 K": -29}, "D3(BJ)_dispersion's_part_of_PBE0's_value_kJ_per_mol": 10.5}, "barrier": {"path": "One step, in the reactant's spin, in which one molecule of the co-reactant binds to the centre, and passes a hydrogen to the leaving ligand's donor atom. No other mechanism was searched, and one may be faster. Any complex of the two reactants isn't calculated here. Where a Lewis acid meets a base such as NH3 or H2O, the barrier from their complex can be higher by 100 kJ/mol or more.", "search": "It's the lowest found in 48 tries with the learned potential OrbMol-v2, refined in PBE0-D3(BJ). Only the potential's own saddle, which lies close by, was followed downhill to both sides.", "check_against_measurements": "This kind of step is unchecked, as the check had no such case. A check on 9 measured activation energies (of β-hydride elimination from alkyls of B, Al and Ga, and of the decay of SiH4, Si2H6 and GeH4) missed its marks, as only 5 gave a saddle in PBE0. With ωB97M-V added for such saddles, 9 of the same cases give one, and ωB97M-V is off by a mean of 10 kJ/mol (6.3%), and most on Si2H6, whose saddle lies under its products. Its changes between like molecules are 83% off, and too few are clear for a verdict.", "notes": ["The saddle lies below the separate reactants, which first bind to each other.", "In enthalpy the saddle lies below the separate products, so parting those takes more than this barrier."], "from_the_separate_reactants_to_the_saddle_without_tunnelling": {"enthalpy_at_298_K_kJ_per_mol": {"ωB97M-V": -65.4, "PBE0-D3(BJ)": -65.0, "r²SCAN-D4": -66.0, "ωB97M(2)": -63.8}, "agreement": "The 4 values agree on its sign. They span 2 kJ/mol, or 3% of ωB97M-V's.", "its_parts_kJ_per_mol": {"ωB97M-V electronic energy": -58.6, "spin–orbit shift": 0.3, "PBE0-D3(BJ) zero-point energy": -2.5, "heating to 298 K": -4.5}, "PBE0-D3(BJ)_entropy_at_298_K_J_per_mol_K": -149, "ωB97M-V_Gibbs_energy_at_1_bar_kJ_per_mol": {"298 K": -21, "500 K": 10, "700 K": 41}, "D3(BJ)_dispersion's_part_of_PBE0's_value_kJ_per_mol": -7.6}, "saddle_in_PBE0-D3(BJ)": {"imaginary_wavenumber_cm⁻¹": 784, "breaking": [{"bond": "O–H", "length_Å": 1.205, "order": 0.41}, {"bond": "La–O", "length_Å": 2.4, "order": 0.46}], "forming": [{"bond": "O–H", "length_Å": 1.22, "order": 0.4}, {"bond": "La–O", "length_Å": 2.462, "order": 0.4}], "moving_hydrogen's_intrinsic_charge_e": 0.37, "centre's_intrinsic_charge_e": 1.31, "atoms_Å": "La 0.000 0.000 0.000; C 0.647 -1.125 -4.124; C 1.211 -1.723 -2.839; C 2.723 -1.527 -2.792; C 0.871 -3.207 -2.759; O 0.634 -1.066 -1.745; H -0.438 -1.244 -4.146; H 0.879 -0.060 -4.174; H 1.065 -1.611 -5.008; H 3.126 -1.944 -1.867; H 2.964 -0.463 -2.823; H 3.217 -2.018 -3.634; H -0.212 -3.344 -2.772; H 1.258 -3.630 -1.829; H 1.300 -3.762 -3.596; C -1.081 -2.358 4.015; C -0.208 -1.320 3.323; C 1.260 -1.705 3.431; C -0.437 0.059 3.933; O -0.544 -1.292 1.948; H -2.135 -2.089 3.923; H -0.935 -3.337 3.554; H -0.840 -2.434 5.078; H 1.577 -1.770 4.474; H 1.886 -0.958 2.936; H 1.431 -2.672 2.956; H 0.186 0.804 3.431; H -0.189 0.067 4.996; H -1.482 0.357 3.822; C 1.432 3.767 1.568; C 2.198 2.602 0.950; C 3.186 2.031 1.962; C 2.940 3.064 -0.300; O 1.288 1.599 0.593; H 0.714 4.167 0.849; H 2.104 4.574 1.869; H 0.883 3.428 2.448; H 3.719 1.182 1.527; H 2.654 1.685 2.851; H 3.921 2.778 2.270; H 3.667 3.846 -0.069; H 2.232 3.457 -1.032; H 3.470 2.223 -0.753; O -2.297 -0.153 0.874; H -1.618 -0.822 1.611; H -3.164 -0.515 0.704"}}, "rates": {"method": "Transition-state theory for this one path, with no tunnelling or recrossing, for a free precursor molecule in 100 Pa of the co-reactant. It's capped where the step or its reverse would outrun the collisions of hard spheres 5 Å across. Where the two bind by over about 90 kJ/mol, most of the precursor can be held as their complex, and reacts more slowly than this. It's the forward rate alone, in the high-pressure limit, so a small molecule at a reactor's pressure can be far slower, and a surface far faster. The rates aren't checked against measurements, and an error of 10 kJ/mol changes one 8-fold at 300 °C. The methods share their entropies, whose error can be tenfold too, and isn't in the spread.", "200 °C": "In every method it's at the cap that the reactants' meeting sets, 10^7.0 per s, so the energies don't limit it.", "300 °C": "In every method it's at the cap that the reactants' meeting sets, 10^6.9 per s, so the energies don't limit it.", "400 °C": "In every method it's at the cap that the reactants' meeting sets, 10^6.9 per s, so the energies don't limit it."}, "species": [{"species": "La(OtBu)3", "name": "tris(tert-butoxo)lanthanum", "formula": "C12H27LaO3", "spin": "singlet", "starts_relaxed": {"by the learned potential": 48, "by DFT, until clearly higher": 2}, "in_PBE0-D3(BJ)": {"bonds_to_the_centre": [{"ligand": "OtBu", "count": 3, "distances_Å": {"La–O": 2.14}, "bond_order": 1.01, "relaxed_force_constant_N_per_m": 230, "ligand's_intrinsic_charge_e": -0.4}], "angles_degrees": {"O–La–O": [110]}, "centre's_charge_e": {"intrinsic": 1.21, "Bader": 2.14}, "dipole_moment_D": 2.92, "highest_filled_level_eV": -6.99, "orbital_gap_eV": 5.81, "zero_point_energy_kJ_per_mol": 981.4, "entropy_at_298_K_J_per_mol_K": 681, "strongest_harmonic_infrared_bands_[cm⁻¹,km/mol]": [[497, 208], [1014, 779], [1225, 557], [3123, 186], [3126, 376]], "atoms_Å": "La 0.000 0.000 0.000; C 1.110 -1.975 -3.789; C 1.623 -2.040 -2.355; C 3.057 -1.524 -2.291; C 1.560 -3.474 -1.840; O 0.813 -1.231 -1.550; H 0.075 -2.323 -3.832; H 1.142 -0.945 -4.151; H 1.710 -2.595 -4.459; H 3.423 -1.564 -1.262; H 3.097 -0.486 -2.627; H 3.727 -2.118 -2.917; H 0.530 -3.837 -1.870; H 1.906 -3.515 -0.806; H 2.180 -4.145 -2.440; C -1.255 -2.498 3.428; C 0.057 -1.869 2.973; C 1.074 -2.959 2.647; C 0.603 -0.950 4.061; O -0.181 -1.113 1.819; H -1.990 -1.719 3.640; H -1.653 -3.143 2.642; H -1.119 -3.098 4.331; H 1.286 -3.584 3.518; H 2.011 -2.509 2.312; H 0.695 -3.597 1.847; H 1.529 -0.479 3.724; H 0.809 -1.498 4.983; H -0.119 -0.161 4.282; C 3.337 2.514 -0.490; C 2.258 2.635 0.581; C 1.671 4.042 0.575; C 2.845 2.319 1.953; O 1.235 1.721 0.303; H 3.744 1.500 -0.499; H 4.157 3.214 -0.315; H 2.912 2.719 -1.475; H 0.887 4.123 1.331; H 1.233 4.260 -0.401; H 2.433 4.795 0.787; H 3.640 3.018 2.220; H 3.259 1.309 1.960; H 2.065 2.373 2.716"}}, {"species": "H2O", "name": "water", "formula": "H2O", "smiles": "O", "spin": "singlet"}, {"species": "La(OH)(OtBu)2", "name": "bis(tert-butoxo)(hydroxo)lanthanum", "formula": "C8H19LaO3", "spin": "singlet", "starts_relaxed": {"by the learned potential": 40, "by DFT, until clearly higher": 2}, "in_PBE0-D3(BJ)": {"bonds_to_the_centre": [{"ligand": "OH", "count": 1, "distances_Å": {"La–O": 2.151}, "bond_order": 1.01, "relaxed_force_constant_N_per_m": 229, "ligand's_intrinsic_charge_e": -0.44}, {"ligand": "OtBu", "count": 2, "distances_Å": {"La–O": 2.141}, "bond_order": 1.01, "relaxed_force_constant_N_per_m": 229, "ligand's_intrinsic_charge_e": -0.41}], "angles_degrees": {"O–La–O": [110, 115]}, "centre's_charge_e": {"intrinsic": 1.26, "Bader": 2.17}, "dipole_moment_D": 2.35, "highest_filled_level_eV": -7.08, "orbital_gap_eV": 5.92, "zero_point_energy_kJ_per_mol": 685.6, "entropy_at_298_K_J_per_mol_K": 590, "strongest_harmonic_infrared_bands_[cm⁻¹,km/mol]": [[496, 177], [531, 190], [1014, 410], [1225, 292], [3124, 210]], "atoms_Å": "La 0.000 0.000 0.000; O -1.113 -1.466 1.112; H -1.444 -2.125 1.717; C 2.546 2.726 1.826; C 1.024 2.794 1.890; C 0.539 4.138 1.356; C 0.550 2.602 3.327; O 0.490 1.774 1.094; H 3.009 3.511 2.429; H 2.883 2.838 0.794; H 2.894 1.759 2.195; H 0.865 4.269 0.322; H 0.929 4.969 1.948; H -0.552 4.179 1.381; H 0.941 3.382 3.985; H 0.884 1.633 3.705; H -0.540 2.628 3.369; C 3.447 -0.379 -2.605; C 2.997 -1.207 -1.406; C 3.981 -1.032 -0.254; C 2.899 -2.679 -1.793; O 1.736 -0.758 -0.997; H 4.430 -0.694 -2.963; H 2.732 -0.486 -3.424; H 3.503 0.676 -2.331; H 4.029 0.019 0.040; H 4.985 -1.360 -0.530; H 3.654 -1.616 0.609; H 3.865 -3.073 -2.117; H 2.554 -3.267 -0.940; H 2.183 -2.806 -2.608"}}, {"species": "tBuOH", "name": "tert-butanol", "formula": "C4H10O", "smiles": "CC(C)(C)O", "spin": "singlet"}], "run_times": ["search over shapes, conformers and spins, with the learned potential OrbMol-v2, 4 runs (3 to 43 atoms): 13 to 413 s each on 4 vCPUs (AMD EPYC).", "PBE0-D3(BJ) relaxations and vibrations, in the DFT code, 2 runs (31 to 43 atoms): 767 to 1,210 s each on 16 vCPUs (AMD EPYC).", "single points in four functionals, with PBE0's charges and bond orders, in the DFT code, 2 runs (31 to 43 atoms): 254 to 382 s each on 16 vCPUs (AMD EPYC).", "PBE0-D3(BJ) relaxations and vibrations, in the DFT code, 2 runs (3 to 15 atoms): 7 to 30 s each on 4 vCPUs (AMD EPYC).", "single points in four functionals, with PBE0's charges and bond orders, in the DFT code, 2 runs (3 to 15 atoms): 13 to 38 s each on 4 vCPUs (AMD EPYC).", "PBE0 single points without and with spin–orbit coupling, in the DFT code, 3 runs (31 to 46 atoms): 35 to 47 s each on 16 vCPUs (AMD EPYC).", "CCSD(T) in a triple-zeta basis, and MP2 in a quadruple-zeta one, in the DFT code, 2 runs (31 to 43 atoms): 60 to 221 s each on one H200.", "PBE0 single points without and with spin–orbit coupling, in the DFT code, 2 runs (3 to 15 atoms): 3 to 5 s each on 4 vCPUs (AMD EPYC).", "CCSD(T) in a triple-zeta basis, and MP2 in a quadruple-zeta one, in the DFT code (3 atoms): 3 s on 4 vCPUs (AMD EPYC).", "CCSD(T) in a triple-zeta basis, and MP2 in a quadruple-zeta one, in the DFT code (15 atoms): 28 s on 16 vCPUs (AMD EPYC).", "search for the saddle point, with the learned potential OrbMol-v2 (46 atoms): 1,946 s on 4 vCPUs (AMD EPYC).", "PBE0-D3(BJ) saddle search and vibrations, in the DFT code (46 atoms): 462 s on 32 vCPUs (AMD EPYC).", "single points in four functionals, with PBE0's charges and bond orders, in the DFT code (46 atoms): 188 s on 32 vCPUs (AMD EPYC)."]}